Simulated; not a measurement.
{"formula": "Cu2CdSiSe2S2", "space_group": "C2", "property": "point defect", "of": {"defect": "In on Cd's site"}, "method": {"name": "r²SCAN supercell at one k-point, searched from several starting structures in PBEsol, corrected for its size, and set against HSE06's band edges", "program": "VASP 6.6.1, with our DFT code for the band edges and the permittivity, and pydefect 0.10.1 for the correction"}, "notes": ["Charges from +1 to −1 were calculated, in a supercell of 48 atoms whose images lie 10.3 Å apart. There, at one mean-value k-point, away from Γ, VASP relaxed eleven defect structures with PBEsol, and then, with r²SCAN, the best at each charge that the defect held. A relaxation stops, often at its first step in the second functional, once it is predicted to gain under 4 meV more in the first or 8 meV in the second, and that gain is counted. One that runs out of steps may have up to 50 meV left. The size correction (after Kumagai and Oba) uses a static permittivity of 9.6 to 10.7 by axis.", "Only the nearest neighbours are listed, so longer bonds may be left out.", "The remaining notes are on the crystal's structure and ground state.", "r²SCAN puts Cu's and Ag's filled d levels too high, so such a compound's gap is typically 0.6 to 1.1 eV too narrow, and can close."], "caution": "Some of these results are doubtful; see the notes after them.", "values": {"host_band_gap_eV": 1.86, "stable_charges": null, "transition_levels": [{"charges": "+1/0", "above_valence_band_eV": null, "below_conduction_band_eV": null}, {"charges": "0/-1", "above_valence_band_eV": null, "below_conduction_band_eV": null}], "formation_energy_with_fermi_level_at_valence_band_top_eV": {"+1": -0.33, "0": null, "-1": 3.0}, "formation_energy_with_fermi_level_in_mid_gap_eV": null, "growth_for_these_energies": {"favours_the_defect": "most", "chemical_potentials_from_elements_at_0_K_eV": {"In": -0.96, "Cd": -0.9}, "in_equilibrium_with": ["the phases into which the crystal would decompose, in its place", "solid CdSe from the Materials Project", "solid Cu₄Si from our own calculations", "solid Cd₄SiSe₆ from the Materials Project", "solid Cu₂CdSiSe₄ from the Materials Project", "solid CuInSe₂ from the Materials Project"]}, "unpaired_electrons": {"+1": 0, "0": 1, "-1": 0}}, "structure": {"cell": {"a": 11.878, "b": 5.59, "c": 5.598, "beta": 117.18}, "sites": [["Cu", "4c", 0.2504, 0, 0.2791], ["Cd", "2a", 0, 0.4972, 0], ["Si", "2b", 0, 0.018, 0.5], ["Se", "4c", 0.1342, 0.7866, 0.8546], ["S", "4c", 0.1269, 0.2277, 0.4059]], "relaxed_in": "r²SCAN", "starting_structure": "a calculated one from the Open Quantum Materials Database"}, "ground_state": {"method": "r²SCAN", "program": "our DFT code", "energy_above_hull_meV_per_atom": 12, "magnetic_order": "none"}, "notes_on_the_results": {"notes": ["Aligned by the mean electrostatic potential, HSE06's valence-band top lies 0.65 eV below r²SCAN's, and its conduction-band bottom 0.13 eV above r²SCAN's, whose gap is 1.08 eV with the supercell's settings. Unless it is said below, a deep level stays put while those edges move, so its depth changes by that edge's shift.", "The charges' crossing (+1/−1) lies 1.66 eV above the valence-band top.", "At a charge of +1, it has 2 S at 2.52 Å and 2 Se at 2.60 Å, where Cd had 2 S at 2.56 Å and 2 Se at 2.65 Å. At a charge of −1, it has 2 S at 2.82 to 2.88 Å and 2 Se at 2.90 to 2.99 Å, where Cd had 2 S at 2.56 Å and 2 Se at 2.65 Å, and lies 0.5 Å off the site. At a charge of 0 the defect has the localised electron. 32% of its orbital is on one In, with 21% in all on two S and 22% in all on two Se nearby. The In's 2 bonds to S, of 2.52 Å, lengthen by between 0.14 and 0.22 Å, and its 2 bonds to Se, of 2.60 Å, lengthen by 0.15 Å.", "These energies put the crystal 12 meV per atom above its competing phases of other formulas, which is within the functional's error, so it is taken as level with them, which narrows the chemical potentials' range or fixes them.", "The following capture's numbers are only for information, and aren't settled, since the energy of one of its two charges isn't. At a charge of 0 the defect can capture a hole from the valence-band top, which frees 1.47 eV. The atoms then move, by 2.7 amu^½ Å in mass-weighted distance, and give 0.44 eV to phonons, so the emission peaks at 1.03 eV. Of that relaxation, 0.06 eV is the correction for the cell's size, mostly for the ions' polarisation beyond it. The motion and its forces are only those within the cell. By the forces that set off that motion, the phonons' mean energy is 30 meV, and so the Huang–Rhys factor is 14. That makes the band 0.27 eV wide at half its height in the cold, and 0.37 eV at 300 K. The two states' parabolas cross 0.61 eV up, which is the classical barrier to capture without light. Any error in HSE06's gap passes into these energies.", "At a charge of 0 the electron is loosely trapped. In our tests such ones came out up to 1.1 eV deeper than in HSE06, so that charge's energy and levels aren't settled. That charge may be the lowest in mid-gap, so the energy there isn't settled.", "These numbers aren't settled, and are only for information. The charges that came out stable are +1, 0 and −1. With the Fermi level at the valence-band top, the formation energy came out at 1.14 eV at a charge of 0. A localised carrier's energy is from an orbital of the distorted cell without it, and moves with its band edge from r²SCAN to HSE06. Counted from the valence-band top, the runs put the level (+1/0) at 1.47 eV and the level (0/−1) at 1.85 eV. In mid-gap the formation energy came out at 0.60 eV.", "With the Fermi level less than 0.33 eV above the valence-band top its energy is below zero, so it would form until it had pushed the Fermi level back."], "on_the_method": {"known_error": "Twenty donors' levels were 0.15 eV from measured ones on average, but the seven deeper than 0.1 eV were 0.4 off and the worst 1.4; formation energies were 0.5 eV off for Schottky and Frenkel pairs, nearly all in halides, and a like calculation of neutral oxygen vacancies was 0.8 eV off."}}, "run_times": {"this_property": ["Our DFT code, r²SCAN single point (8 atoms, 60 k-points): 9 s on 4 vCPUs (Intel Xeon 6975P-C).", "Our DFT code, HSE06 single point with band energies (8 atoms, 5×5×5 k-mesh, bands at 2 k-points): 2.1 min on 16 vCPUs (AMD EPYC).", "Our DFT code, r²SCAN single point with band energies (8 atoms, 128 k-points, bands at 4 k-points): 16 s on 4 vCPUs (AMD EPYC).", "Our DFT code, r²SCAN DFPT Γ-point phonons, permittivity and Born charges with their ground state (8 atoms, 128 k-points, 363-point k-mesh for the density and further k-points of its own for the field's response): 6.0 min on 4 vCPUs (Intel Xeon 6975P-C).", "pydefect, finite-size charge corrections, 14 runs: 2 to 4 s each on 4 vCPUs (AMD EPYC), summing to 43 s.", "Its runs, timed or not, include those on the perfect crystal, and any on an element, but not those behind its hull of competing phases."]}}